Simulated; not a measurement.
{"material": "amorphous La₀.₉Al₀.₁O₀.₉₁N₀.₃₉ on Si", "family": "amorphous insulators on silicon, germanium and other cubic channels", "design": {"channel": "Si", "host": "La", "guest": "Al", "share": 0.1, "nitrogen": 0.3}, "what": "one periodic stack of amorphous La₀.₉Al₀.₁O₀.₉₁N₀.₃₉ and Si(001), with two interfaces", "formula": "Al5La41N22O52Si88", "method": "A stack is periodic, with two abrupt interfaces on Si(001), and has no native oxide, interlayer, hydrogen or fixed charge. The insulator has just enough extra anions to take the electrons of the faces' cut bonds. The insulator was melted and quenched between the faces by the learned potential PET-MAD, with every mass set to 25 u, under restraints that keep the channel whole, its back bonds free of anions, the anions apart and the film unpolarised. Then r²SCAN relaxed it for up to about eight steps at one k-point, with the channel's inner planes held, and lined up the two sides by the potentials at their atoms. The insulator's edges are medians over 6 cells of the glass alone, which PET-MAD quenched and r²SCAN relaxed. They are from PBE0 with 1/ε∞ of exact exchange, in one snapshot of PET-MAD's zero-point and 300 K vibrations. The channel's edges are HSE06's at r²SCAN's lattice, with the valence edge raised as spin–orbit coupling raises r²SCAN's. The code is our DFT code, but for the channel's lattice and spin–orbit shift and the glass's ε∞, which are VASP's.", "check_against_measurements": {"summary": "This method failed its check, against internal photoemission from one group on 12 channels and photoemission from seven groups on silicon. Between channels, a change in the insulator's conduction edge over the channel's valence edge was 0.68 eV off (root mean square), where 0.5 was allowed and predicting no change gives 0.70. A change of insulator was 0.69 eV off for electrons, against 0.64, and 0.87 for holes, against 0.92. Without silica, both were about twice as far off as predicting no change. Against internal photoemission, the conduction edges of insulators other than silica lay 0.5 eV too low on silicon, on average, and 0.5 eV too high on germanium. Barriers for holes were 0.7 eV too high on average, and Al₂O₃'s and HfO₂'s on silicon 0.9 to 2.3 eV too high. Nine of the alloy channels weren't compared, SiGe among them. The channel's gap, which the barrier for electrons subtracts, is unchecked, as are the density, the permittivity and the bonds.", "properties": {}}, "caveats": ["The potential feels no long-range field, and it sets where the ions near the interface end up, and so the interface's dipole. Melting eight pairs again in r²SCAN moved their mean barriers by up to 0.7 eV, and the standard errors leave that out.", "A stack has a gap if r²SCAN gives it over 0.3 eV at its one k-point. The others are averaged in, and the mean is unsound if they are the majority.", "By our own rule, a cell is partly crystallised if its cations' strongest Bragg peak is over half a perfect crystal's. Glassy ones have 0.15 to 0.4 of it, and some lie between.", "The hybrid's gaps of these glasses can miss those of real films by about 2 eV either way. Silica's is 9.9 eV against a measured 8.9 (Afanas'ev and Stesmans, 2000)."], "against_photoemission": "This very pair wasn't compared. In the check's AlLaO₃ on Si, the insulator's conduction edge over the channel's valence edge is within 0.1 eV of one group's measured value, and the barrier for holes is 0.36 eV above what follows from that group's gap of the insulator. Nitrogen moves the valence edge, and this design may miss by another amount.", "this_stack": {"electron_barrier_ev": 0.513, "hole_barrier_ev": 1.471, "r2scan_gap_at_one_k_point_ev": 0.549}, "mean_of_all_stacks": {"electron_barrier_ev": 0.643, "hole_barrier_ev": 1.344, "percent_with_a_gap": 100.0}, "partly_crystallised": false, "strongest_bragg_peak_of_the_cations": 0.265, "mean_atom_of_the_channel_faces": {"bonds_to_insulator_anions": 1.938, "bonds_to_insulator_cations": 0.0, "bonds_along_the_face": 0.0, "share_with_under_four_bonds": 0.062}, "largest_force_left_ev_angstrom": 0.169, "quench_ps": 13.8, "structure_from_learned_potential": {"lattice_angstrom": [[10.88, 0.0, 0.0], [0.0, 10.88, 0.0], [0.0, 0.0, 33.6]], "sites_fractional": [["Si", 0.9774, 0.9681, 0.4081], ["Si", 0.2726, 0.2913, 0.4107], ["Si", 0.9479, 0.4562, 0.415], ["Si", 0.2556, 0.7359, 0.4073], ["Si", 0.5429, 0.0502, 0.4096], ["Si", 0.751, 0.2517, 0.3971], ["Si", 0.4904, 0.4805, 0.4043], ["Si", 0.7832, 0.7771, 0.3938], ["Si", 0.1173, 0.3803, 0.3696], ["Si", 0.3762, 0.1338, 0.3696], ["Si", 0.1266, 0.8668, 0.3675], ["Si", 0.3816, 0.6236, 0.364], ["Si", 0.6215, 0.3749, 0.3603], ["Si", 0.8838, 0.1179, 0.3642], ["Si", 0.621, 0.886, 0.3661], ["Si", 0.8766, 0.6084, 0.3659], ["Si", 0.0053, 0.2511, 0.3252], ["Si", 0.2514, 0.9999, 0.3272], ["Si", 0.9997, 0.7456, 0.3255], ["Si", 0.2456, 0.5004, 0.3258], ["Si", 0.4954, 0.2469, 0.3232], ["Si", 0.7527, 0.0013, 0.3237], ["Si", 0.5013, 0.7533, 0.3244], ["Si", 0.7482, 0.5005, 0.3225], ["Si", 0.125, 0.125, 0.2833], ["Si", 0.375, 0.375, 0.2833], ["Si", 0.125, 0.625, 0.2833], ["Si", 0.375, 0.875, 0.2833], ["Si", 0.625, 0.125, 0.2833], ["Si", 0.875, 0.375, 0.2833], ["Si", 0.625, 0.625, 0.2833], ["Si", 0.875, 0.875, 0.2833], ["Si", 0.0, 0.0, 0.2428], ["Si", 0.25, 0.25, 0.2428], ["Si", 0.0, 0.5, 0.2428], ["Si", 0.25, 0.75, 0.2428], ["Si", 0.5, 0.0, 0.2428], ["Si", 0.75, 0.25, 0.2428], ["Si", 0.5, 0.5, 0.2428], ["Si", 0.75, 0.75, 0.2428], ["Si", 0.125, 0.375, 0.2024], ["Si", 0.375, 0.125, 0.2024], ["Si", 0.125, 0.875, 0.2024], ["Si", 0.375, 0.625, 0.2024], ["Si", 0.625, 0.375, 0.2024], ["Si", 0.875, 0.125, 0.2024], ["Si", 0.625, 0.875, 0.2024], ["Si", 0.875, 0.625, 0.2024], ["Si", 0.0, 0.25, 0.1619], ["Si", 0.25, 0.0, 0.1619], ["Si", 0.0, 0.75, 0.1619], ["Si", 0.25, 0.5, 0.1619], ["Si", 0.5, 0.25, 0.1619], ["Si", 0.75, 0.0, 0.1619], ["Si", 0.5, 0.75, 0.1619], ["Si", 0.75, 0.5, 0.1619], ["Si", 0.125, 0.125, 0.1214], ["Si", 0.375, 0.375, 0.1214], ["Si", 0.125, 0.625, 0.1214], ["Si", 0.375, 0.875, 0.1214], ["Si", 0.625, 0.125, 0.1214], ["Si", 0.875, 0.375, 0.1214], ["Si", 0.625, 0.625, 0.1214], ["Si", 0.875, 0.875, 0.1214], ["Si", 0.996, 0.0032, 0.0806], ["Si", 0.2511, 0.2497, 0.0803], ["Si", 0.9958, 0.5039, 0.0796], ["Si", 0.2464, 0.7513, 0.0802], ["Si", 0.5, 0.0016, 0.0799], ["Si", 0.7471, 0.2522, 0.0798], ["Si", 0.4942, 0.5038, 0.081], ["Si", 0.7495, 0.751, 0.0812], ["Si", 0.1241, 0.3771, 0.0406], ["Si", 0.3771, 0.126, 0.0376], ["Si", 0.1184, 0.8751, 0.0402], ["Si", 0.3698, 0.6282, 0.039], ["Si", 0.6192, 0.3804, 0.0405], ["Si", 0.8678, 0.1247, 0.0386], ["Si", 0.6274, 0.8766, 0.0406], ["Si", 0.8682, 0.6285, 0.0383], ["Si", 0.0186, 0.2314, 0.0018], ["Si", 0.2279, 0.015, 0.0007], ["Si", 0.9701, 0.7795, 0.9985], ["Si", 0.2617, 0.484, 0.9983], ["Si", 0.4789, 0.2791, 0.998], ["Si", 0.7622, 0.9799, 0.9961], ["Si", 0.517, 0.7372, 0.0014], ["Si", 0.7144, 0.5266, 0.9986], ["La", 0.4478, 0.0287, 0.7313], ["La", 0.7853, 0.9408, 0.7147], ["La", 0.4478, 0.5472, 0.8191], ["O", 0.4139, 0.566, 0.7484], ["O", 0.9481, 0.5195, 0.7895], ["La", 0.1424, 0.0717, 0.5839], ["La", 0.5819, 0.2412, 0.8172], ["O", 0.9119, 0.1436, 0.8883], ["La", 0.8967, 0.8673, 0.5002], ["N", 0.0986, 0.2985, 0.8416], ["O", 0.5614, 0.5496, 0.4423], ["O", 0.4593, 0.6549, 0.6639], ["O", 0.4765, 0.0371, 0.6576], ["O", 0.7183, 0.7989, 0.6714], ["La", 0.1086, 0.9417, 0.71], ["O", 0.0782, 0.7507, 0.4986], ["O", 0.5549, 0.4169, 0.8653], ["N", 0.8672, 0.8665, 0.4231], ["O", 0.0876, 0.0533, 0.7845], ["O", 0.038, 0.0201, 0.45], ["O", 0.4603, 0.8073, 0.9621], ["La", 0.2688, 0.1439, 0.8214], ["O", 0.5656, 0.2438, 0.74], ["O", 0.7465, 0.5347, 0.7032], ["O", 0.0281, 0.7152, 0.958], ["O", 0.5038, 0.0073, 0.4551], ["O", 0.8625, 0.3898, 0.8847], ["La", 0.405, 0.4686, 0.4949], ["O", 0.9382, 0.2402, 0.6158], ["La", 0.0845, 0.4124, 0.5579], ["O", 0.4816, 0.859, 0.8814], ["La", 0.2595, 0.7594, 0.5351], ["La", 0.3739, 0.3684, 0.9068], ["N", 0.8361, 0.3452, 0.4273], ["La", 0.6522, 0.6065, 0.6376], ["N", 0.8233, 0.9328, 0.8387], ["La", 0.4743, 0.2085, 0.6209], ["La", 0.7634, 0.5036, 0.4886], ["O", 0.6124, 0.3543, 0.5137], ["La", 0.98, 0.5022, 0.9367], ["O", 0.839, 0.2188, 0.8179], ["La", 0.9768, 0.2252, 0.4794], ["N", 0.7274, 0.7093, 0.8847], ["O", 0.598, 0.782, 0.5913], ["Al", 0.805, 0.0895, 0.8519], ["N", 0.2192, 0.8392, 0.6016], ["Al", 0.9133, 0.1361, 0.6569], ["N", 0.3205, 0.1658, 0.8912], ["N", 0.9422, 0.2335, 0.7028], ["O", 0.6504, 0.1557, 0.4214], ["Al", 0.1072, 0.6014, 0.4767], ["O", 0.2057, 0.228, 0.4492], ["O", 0.2455, 0.2328, 0.616], ["La", 0.791, 0.5578, 0.8414], ["Al", 0.9415, 0.278, 0.857], ["La", 0.2042, 0.73, 0.9107], ["N", 0.3861, 0.3861, 0.4268], ["La", 0.1247, 0.1022, 0.9143], ["O", 0.1015, 0.9122, 0.8819], ["La", 0.0094, 0.8799, 0.8122], ["O", 0.1889, 0.6293, 0.4321], ["O", 0.4377, 0.6729, 0.5076], ["N", 0.0216, 0.6305, 0.8776], ["O", 0.7773, 0.4526, 0.9612], ["N", 0.8712, 0.8835, 0.9786], ["La", 0.8829, 0.8297, 0.9064], ["La", 0.548, 0.7665, 0.4612], ["La", 0.726, 0.9574, 0.6094], ["O", 0.2634, 0.9721, 0.9555], ["O", 0.8894, 0.3709, 0.5293], ["La", 0.7541, 0.3255, 0.5802], ["O", 0.2719, 0.1591, 0.7397], ["La", 0.6175, 0.8653, 0.8266], ["O", 0.8231, 0.089, 0.5023], ["O", 0.3766, 0.3341, 0.8048], ["N", 0.988, 0.9845, 0.6516], ["La", 0.0262, 0.2577, 0.7648], ["O", 0.2573, 0.9798, 0.5258], ["N", 0.7204, 0.7279, 0.5015], ["O", 0.5273, 0.2463, 0.9527], ["O", 0.3311, 0.8259, 0.4379], ["O", 0.9787, 0.2782, 0.9574], ["N", 0.1603, 0.4459, 0.7199], ["La", 0.9443, 0.617, 0.7285], ["O", 0.6595, 0.1309, 0.8723], ["La", 0.0234, 0.7612, 0.6195], ["N", 0.3123, 0.5774, 0.8732], ["La", 0.5454, 0.6689, 0.9128], ["O", 0.0612, 0.5226, 0.6194], ["La", 0.358, 0.3501, 0.7366], ["O", 0.6078, 0.8898, 0.7505], ["N", 0.206, 0.5311, 0.5169], ["La", 0.4099, 0.8466, 0.6345], ["La", 0.0957, 0.3524, 0.6587], ["O", 0.2064, 0.5199, 0.9547], ["N", 0.6087, 0.6261, 0.9811], ["O", 0.4696, 0.0672, 0.8034], ["O", 0.6206, 0.3686, 0.6388], ["Al", 0.7214, 0.7216, 0.557], ["La", 0.5973, 0.677, 0.7333], ["O", 0.1246, 0.1258, 0.9893], ["La", 0.4722, 0.0161, 0.9259], ["N", 0.9415, 0.8284, 0.7466], ["La", 0.7221, 0.3116, 0.6985], ["N", 0.9759, 0.5103, 0.4609], ["O", 0.0849, 0.7275, 0.6868], ["La", 0.7503, 0.2482, 0.9327], ["O", 0.0998, 0.208, 0.5347], ["N", 0.854, 0.8243, 0.5729], ["O", 0.3673, 0.3783, 0.9847], ["N", 0.627, 0.6544, 0.8013], ["N", 0.6191, 0.143, 0.5755], ["O", 0.7502, 0.1099, 0.6644], ["La", 0.2582, 0.02, 0.4619], ["O", 0.7276, 0.5619, 0.5734], ["La", 0.2711, 0.6379, 0.6998], ["La", 0.6266, 0.1445, 0.5045], ["La", 0.1291, 0.5128, 0.8311], ["O", 0.3174, 0.8625, 0.7059], ["O", 0.6922, 0.0434, 0.9579]]}, "structure_after_r2scan": {"lattice_angstrom": [[10.88, 0.0, 0.0], [0.0, 10.88, 0.0], [0.0, 0.0, 33.6]], "sites_fractional": [["Si", 0.9829, 0.9767, 0.4051], ["Si", 0.2748, 0.2957, 0.4096], ["Si", 0.9454, 0.4645, 0.4176], ["Si", 0.2602, 0.7359, 0.4065], ["Si", 0.5447, 0.057, 0.4101], ["Si", 0.7539, 0.2563, 0.3967], ["Si", 0.493, 0.489, 0.4022], ["Si", 0.7873, 0.7878, 0.391], ["Si", 0.1142, 0.3847, 0.3715], ["Si", 0.3782, 0.1382, 0.3692], ["Si", 0.1302, 0.8678, 0.3671], ["Si", 0.3824, 0.6271, 0.3622], ["Si", 0.625, 0.3794, 0.3602], ["Si", 0.8845, 0.1231, 0.3631], ["Si", 0.6186, 0.8907, 0.3661], ["Si", 0.8757, 0.6121, 0.3667], ["Si", 0.0073, 0.2551, 0.3249], ["Si", 0.2541, 0.0009, 0.3268], ["Si", 0.0017, 0.7472, 0.3254], ["Si", 0.2452, 0.5006, 0.3257], ["Si", 0.4988, 0.2507, 0.3231], ["Si", 0.7544, 0.0034, 0.3234], ["Si", 0.5028, 0.7559, 0.3236], ["Si", 0.751, 0.503, 0.3221], ["Si", 0.125, 0.125, 0.2833], ["Si", 0.375, 0.375, 0.2833], ["Si", 0.125, 0.625, 0.2833], ["Si", 0.375, 0.875, 0.2833], ["Si", 0.625, 0.125, 0.2833], ["Si", 0.875, 0.375, 0.2833], ["Si", 0.625, 0.625, 0.2833], ["Si", 0.875, 0.875, 0.2833], ["Si", 0.0, 0.0, 0.2428], ["Si", 0.25, 0.25, 0.2428], ["Si", 0.0, 0.5, 0.2428], ["Si", 0.25, 0.75, 0.2428], ["Si", 0.5, 0.0, 0.2428], ["Si", 0.75, 0.25, 0.2428], ["Si", 0.5, 0.5, 0.2428], ["Si", 0.75, 0.75, 0.2428], ["Si", 0.125, 0.375, 0.2024], ["Si", 0.375, 0.125, 0.2024], ["Si", 0.125, 0.875, 0.2024], ["Si", 0.375, 0.625, 0.2024], ["Si", 0.625, 0.375, 0.2024], ["Si", 0.875, 0.125, 0.2024], ["Si", 0.625, 0.875, 0.2024], ["Si", 0.875, 0.625, 0.2024], ["Si", 0.0, 0.25, 0.1619], ["Si", 0.25, 0.0, 0.1619], ["Si", 0.0, 0.75, 0.1619], ["Si", 0.25, 0.5, 0.1619], ["Si", 0.5, 0.25, 0.1619], ["Si", 0.75, 0.0, 0.1619], ["Si", 0.5, 0.75, 0.1619], ["Si", 0.75, 0.5, 0.1619], ["Si", 0.125, 0.125, 0.1214], ["Si", 0.375, 0.375, 0.1214], ["Si", 0.125, 0.625, 0.1214], ["Si", 0.375, 0.875, 0.1214], ["Si", 0.625, 0.125, 0.1214], ["Si", 0.875, 0.375, 0.1214], ["Si", 0.625, 0.625, 0.1214], ["Si", 0.875, 0.875, 0.1214], ["Si", 0.999, 0.0001, 0.0807], ["Si", 0.2529, 0.2482, 0.081], ["Si", 0.9986, 0.5008, 0.0799], ["Si", 0.2495, 0.7481, 0.0805], ["Si", 0.5032, 0.9981, 0.0798], ["Si", 0.7504, 0.2488, 0.08], ["Si", 0.4974, 0.5002, 0.0812], ["Si", 0.7496, 0.7494, 0.0801], ["Si", 0.1255, 0.3717, 0.0408], ["Si", 0.3805, 0.1256, 0.0393], ["Si", 0.1233, 0.8718, 0.0405], ["Si", 0.3704, 0.621, 0.0394], ["Si", 0.6241, 0.3772, 0.041], ["Si", 0.8702, 0.1194, 0.0384], ["Si", 0.6239, 0.8717, 0.0381], ["Si", 0.8723, 0.6232, 0.0383], ["Si", 0.0222, 0.2248, 0.0016], ["Si", 0.2342, 0.0145, 0.0025], ["Si", 0.9776, 0.7722, 0.9994], ["Si", 0.2663, 0.4742, 0.9989], ["Si", 0.4849, 0.2741, 0.999], ["Si", 0.7687, 0.9726, 0.9959], ["Si", 0.5137, 0.7241, 0.9996], ["Si", 0.7211, 0.5189, 0.9986], ["La", 0.5046, 0.0085, 0.7279], ["La", 0.8457, 0.898, 0.7201], ["La", 0.4761, 0.5258, 0.8201], ["O", 0.4515, 0.5377, 0.7487], ["O", 0.995, 0.461, 0.7847], ["La", 0.1605, 0.0954, 0.5781], ["La", 0.6099, 0.2225, 0.8172], ["O", 0.9361, 0.1282, 0.8884], ["La", 0.9014, 0.8799, 0.4968], ["N", 0.1339, 0.2851, 0.8519], ["O", 0.5596, 0.5623, 0.4403], ["O", 0.5057, 0.6296, 0.6608], ["O", 0.5249, 0.0143, 0.6508], ["O", 0.7834, 0.762, 0.6737], ["La", 0.1692, 0.9159, 0.7189], ["O", 0.084, 0.7749, 0.4891], ["O", 0.5721, 0.3889, 0.8668], ["N", 0.8725, 0.8749, 0.42], ["O", 0.1275, 0.024, 0.7864], ["O", 0.0439, 0.0352, 0.4458], ["O", 0.4492, 0.7773, 0.9584], ["La", 0.3051, 0.1138, 0.8198], ["O", 0.5964, 0.2251, 0.7403], ["O", 0.7823, 0.5092, 0.7056], ["O", 0.0377, 0.7087, 0.9586], ["O", 0.5081, 0.0156, 0.4559], ["O", 0.8794, 0.3779, 0.8827], ["La", 0.3823, 0.4757, 0.4905], ["O", 0.9793, 0.1749, 0.6193], ["La", 0.0321, 0.4677, 0.5499], ["O", 0.5138, 0.8412, 0.8813], ["La", 0.2579, 0.7729, 0.5322], ["La", 0.3922, 0.3451, 0.9053], ["N", 0.8364, 0.3497, 0.4277], ["La", 0.7035, 0.588, 0.6359], ["N", 0.854, 0.9166, 0.8352], ["La", 0.5092, 0.1998, 0.6194], ["La", 0.7382, 0.5037, 0.4898], ["O", 0.5656, 0.3664, 0.5076], ["La", 0.9854, 0.4973, 0.9361], ["O", 0.878, 0.2037, 0.8167], ["La", 0.9832, 0.234, 0.4772], ["N", 0.762, 0.6902, 0.8868], ["O", 0.6357, 0.7686, 0.5939], ["Al", 0.8395, 0.0738, 0.8492], ["N", 0.2435, 0.8331, 0.6013], ["Al", 0.9529, 0.1065, 0.6669], ["N", 0.355, 0.1378, 0.8897], ["N", 0.9775, 0.2348, 0.7033], ["O", 0.6531, 0.1617, 0.4209], ["Al", 0.1031, 0.6192, 0.4736], ["O", 0.2168, 0.2383, 0.451], ["O", 0.2863, 0.2182, 0.6162], ["La", 0.8321, 0.5538, 0.8398], ["Al", 0.9694, 0.2656, 0.8585], ["La", 0.2352, 0.717, 0.9167], ["N", 0.3874, 0.3938, 0.4226], ["La", 0.1493, 0.093, 0.9127], ["O", 0.13, 0.8976, 0.8859], ["La", 0.0463, 0.8507, 0.8178], ["O", 0.1968, 0.6245, 0.4311], ["O", 0.4354, 0.678, 0.5088], ["N", 0.0415, 0.621, 0.8742], ["O", 0.7795, 0.4454, 0.96], ["N", 0.8782, 0.8751, 0.9797], ["La", 0.9052, 0.8245, 0.9081], ["La", 0.5505, 0.7753, 0.4641], ["La", 0.7488, 0.9501, 0.6135], ["O", 0.281, 0.9706, 0.9586], ["O", 0.834, 0.3372, 0.5214], ["La", 0.8146, 0.285, 0.5865], ["O", 0.3183, 0.1211, 0.7381], ["La", 0.6461, 0.8521, 0.8263], ["O", 0.8366, 0.0892, 0.496], ["O", 0.4005, 0.3101, 0.8038], ["N", 0.0222, 0.9544, 0.6705], ["La", 0.0588, 0.2543, 0.7648], ["O", 0.2465, 0.0019, 0.5217], ["N", 0.728, 0.7349, 0.5024], ["O", 0.5391, 0.2374, 0.9548], ["O", 0.3368, 0.8251, 0.4373], ["O", 0.98, 0.2752, 0.9578], ["N", 0.2031, 0.4234, 0.7145], ["La", 0.9948, 0.5794, 0.7249], ["O", 0.6922, 0.1118, 0.8689], ["La", 0.0493, 0.7741, 0.6257], ["N", 0.3418, 0.565, 0.8752], ["La", 0.5741, 0.6482, 0.9115], ["O", 0.037, 0.4922, 0.6201], ["La", 0.3901, 0.3214, 0.7355], ["O", 0.6491, 0.8643, 0.7505], ["N", 0.1899, 0.5585, 0.5183], ["La", 0.4382, 0.8258, 0.6317], ["La", 0.1264, 0.3363, 0.6542], ["O", 0.2086, 0.5141, 0.9559], ["N", 0.6152, 0.619, 0.9819], ["O", 0.5068, 0.0424, 0.8015], ["O", 0.6701, 0.3484, 0.6381], ["Al", 0.7556, 0.7242, 0.557], ["La", 0.6353, 0.6517, 0.7342], ["O", 0.1295, 0.1212, 0.9884], ["La", 0.4881, 0.9962, 0.9268], ["N", 0.9974, 0.7769, 0.7534], ["La", 0.7573, 0.294, 0.7007], ["N", 0.9731, 0.5151, 0.4649], ["O", 0.1387, 0.7033, 0.6863], ["La", 0.7609, 0.2388, 0.9302], ["O", 0.0801, 0.2571, 0.5415], ["N", 0.8841, 0.8322, 0.5733], ["O", 0.3729, 0.3712, 0.9842], ["N", 0.6541, 0.6322, 0.8027], ["N", 0.6606, 0.1388, 0.5763], ["O", 0.79, 0.0812, 0.6732], ["La", 0.2626, 0.0236, 0.4566], ["O", 0.782, 0.5633, 0.5693], ["La", 0.3218, 0.6144, 0.698], ["La", 0.647, 0.1711, 0.5027], ["La", 0.1608, 0.4946, 0.8349], ["O", 0.3743, 0.8385, 0.7052], ["O", 0.7046, 0.035, 0.9563]]}, "definitions": "The barrier for holes is the channel's valence edge less the insulator's, and that for electrons is the insulator's conduction edge less the channel's. By our own rule, the glass's valence edge passes over one filled level for every 20 anions, which in oxides usually puts it 0.2 to 0.7 eV under the highest, and with nitrogen can put it further. Its conduction edge passes over up to as many empty levels that are spread over fewer than ten atoms.", "run_times": ["r²SCAN and HSE06 on the channel's crystal in our DFT code (8 atoms): 26 s on 16 vCPUs (Intel Xeon).", "melt, quench and vibrations of the glass with PET-MAD, 6 runs (92 atoms): 1,644 to 2,955 s each on 4 vCPUs (AMD EPYC).", "r²SCAN relaxation of the glass in our DFT code, 6 runs (92 atoms): 288 to 841 s each on 16 vCPUs (AMD EPYC, Intel Xeon).", "levels of the glass in our DFT code, once with HSE06 and twice with dielectric-dependent PBE0, 6 runs (92 atoms): 302 to 746 s each on 16 vCPUs (AMD EPYC, Intel Xeon).", "melt and quench of the insulator on the channel with PET-MAD, 10 runs (208 atoms): 498 to 1,017 s each on 16 vCPUs (AMD EPYC, Intel Xeon).", "r²SCAN relaxation of the stack in our DFT code, 10 runs (208 atoms): 173 to 416 s each on 16 vCPUs (AMD EPYC, Intel Xeon)."]}